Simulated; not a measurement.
{"material": "amorphous SiO₂/largely crystalline HfO₂ with an oxide layer of 50% Al and 50% Sn", "family": "dipole layers between amorphous silica and largely crystalline hafnia", "design": {"dopant": "Al", "codopant": "Sn", "share": 50}, "added_cations_1e14_per_cm2": {"Al": 3.63, "Sn": 3.63}, "method": "Learned potentials made this structure. NEP89 quenched the two films, and PET-MAD relaxed them, and then, with every mass set to 25 u, melted the middle of the stack at 5000 K, held it at 3200 K for 4.5 ps, cooled it to 1400 K in 9 ps and then to 100 K, and relaxed it. r²SCAN at 500 eV (PAW, Γ point, dipole correction) then relaxed it for up to 12 steps, towards 0.12 eV/Å. Atoms tagged 0 stayed where the potentials put them, and those tagged 2 moved as one body. The undoped stacks' and crystalline oxides' values were calculated beforehand in the DFT code, with the same PAW files. A threshold shift is the vacuum step of a blank, which is the same stack with a layer of HfO₂, less this stack's.", "check_against_measurements": "This method missed its check: for six elements, differences between mean shifts were 0.32 V off, where 0.25 was allowed and predicting no change gives 0.44. That supports a large change's direction, and not its size. The other quantities are unchecked. Measured with Al alone, in other stacks: +40 mV for each 10¹⁴/cm² (Suarez-Segovia et al., IEEE Electron Device Letters), and +0.12 V for 0.56 nm of its oxide (Zheng et al., IEEE Transactions on Electron Devices, 2022). No measured shift was compared for Sn.", "limits": "There is no silicon channel, gate metal or fixed charge, and the layer was put at the interface by hand. The potentials have no explicit long-range electrostatics. PET-MAD's energies favour large dipoles more than r²SCAN's do, so it probably exaggerates differences between layers. The slab's free faces can set its gap. The melt's height is fixed by an assumed volume for each oxide, which the added thickness mostly repeats.", "note": "This is one small glass. Its step scatters from glass to glass by 0.6 to 1.2 V, depending on the layer, so only the mean of many is a prediction. A state's shares are as the DFT code divides it among the atoms, and another division would give other shares.", "zero_of_the_shifts": "The blank only adds HfO₂ to HfO₂, which should shift nothing, yet its vacuum step lies 0.26 ± 0.05 V from that of the stack with no layer, for an unknown cause. So the zero of these shifts is unsure by about that much, and those from the blank were mostly more negative than the measured ones.", "threshold_shift_of_all_cells_V": {"mean": 0.034, "standard_error": 0.079, "cells": 118, "mean_from_the_stack_with_no_layer": 0.298}, "r2SCAN": {"vacuum_step_hafnia_less_silica_eV": -1.538, "slab_gap_eV": 3.332, "highest_filled_state_shares": {"Si": 0.01, "O": 0.95, "Hf": 0.04, "Sn": 0.0, "Al": 0.01}, "lowest_empty_state_shares": {"Si": 0.07, "O": 0.55, "Hf": 0.03, "Sn": 0.33, "Al": 0.01}, "threshold_shift_V": -0.394, "largest_force_left_eV_per_angstrom": 0.089, "dopants": {"Al": {"effective_coordination_number": 4.1, "oxygen_bond_angstrom": 1.787, "share_of_its_oxygens_on_Si": 0.19, "share_of_its_oxygens_on_Hf": 0.81}, "Sn": {"effective_coordination_number": 4.31, "oxygen_bond_angstrom": 1.992, "share_of_its_oxygens_on_Si": 0.53, "share_of_its_oxygens_on_Hf": 0.47}}, "Si_O_Si_bridges": 42, "oxygens_on_one_Si": 12, "O_O_bonds": 0}, "structure_from_the_learned_potentials": {"cell_angstrom": [10.5, 10.5, 29.0], "elements": "Si O O O O Si Si O O O Si O Si O O Si Si O Si Si O O O O O O O Si O O Si O O O O O O O Si O Si Si O O Si O Si O O O O Si O O O O Si O O O Si O O Si O O Si O O Si Si Si O Hf Hf O O O O O O O O Hf O Hf O O O O O Hf O Hf O Hf O O O O O Hf Hf O O Hf Hf O O O O O Hf Hf O O O O Hf Hf O O O O Hf Hf O O O O Hf Hf O O Hf Hf O Hf Hf O O O Hf O O Sn O O O O O O O Al O O O Al O O Sn Sn Al Al O Sn", "tags": "0000010110110111001010101011001011000011011001010110110111100001101001002212221211111122212121211221211122121112221111221221121112222221122122111111111111111111111111", "positions_angstrom": [[2.89, 8.423, 5.826], [7.888, 6.806, 6.174], [8.286, 2.009, 7.152], [9.665, 8.575, 5.678], [4.387, 8.602, 5.25], [0.293, 3.756, 11.379], [6.776, 9.222, 8.707], [4.172, 3.324, 9.906], [1.794, 4.272, 10.939], [8.072, 8.752, 7.844], [8.037, 0.045, 13.203], [9.689, 4.727, 10.715], [1.938, 3.24, 6.893], [7.132, 10.377, 9.75], [9.806, 2.78, 15.338], [8.67, 5.765, 9.966], [1.843, 8.073, 8.367], [3.144, 2.26, 6.413], [9.276, 7.889, 11.967], [1.388, 6.0, 6.368], [6.274, 2.108, 10.544], [4.971, 0.527, 5.661], [8.847, 1.456, 13.192], [1.742, 9.541, 5.469], [7.139, 5.419, 10.364], [8.966, 5.626, 8.362], [9.031, 7.294, 10.466], [10.118, 2.226, 13.847], [0.643, 9.047, 7.826], [0.4, 2.81, 6.589], [0.612, 1.022, 10.012], [2.182, 4.626, 6.13], [6.075, 6.93, 14.773], [0.056, 3.592, 12.994], [7.006, 9.18, 5.416], [5.868, 2.868, 6.105], [1.496, 6.551, 7.899], [10.315, 5.756, 6.07], [3.225, 0.524, 11.231], [6.105, 8.005, 9.661], [8.16, 8.385, 6.249], [6.19, 0.543, 10.901], [6.644, 0.294, 12.405], [10.125, 0.452, 6.198], [8.85, 5.644, 6.739], [2.258, 0.995, 9.995], [0.329, 9.528, 6.288], [2.003, 8.193, 9.953], [4.987, 1.571, 8.164], [0.112, 2.212, 10.949], [2.463, 9.749, 11.976], [9.874, 1.693, 7.17], [0.231, 10.058, 10.589], [4.658, 0.033, 10.688], [2.157, 7.042, 5.39], [5.138, 6.057, 12.443], [4.787, 6.212, 14.039], [3.687, 5.731, 9.655], [0.424, 7.959, 12.132], [5.635, 9.435, 7.581], [4.702, 1.822, 6.572], [6.578, 3.609, 8.466], [3.113, 8.473, 7.443], [1.27, 8.96, 11.189], [8.758, 9.371, 12.334], [1.97, 3.516, 8.478], [2.869, 4.272, 9.705], [10.328, 1.296, 8.655], [8.047, 4.34, 6.275], [5.498, 2.681, 9.261], [7.188, 3.207, 6.997], [5.518, 9.542, 5.967], [3.551, 2.132, 21.922], [0.05, 0.661, 23.315], [2.01, 7.591, 18.391], [7.046, 2.131, 21.926], [5.296, 4.619, 23.692], [5.302, 7.06, 23.742], [4.741, 4.792, 15.094], [5.302, 9.868, 23.688], [5.438, 0.652, 19.152], [8.317, 8.066, 16.377], [8.959, 8.751, 20.097], [3.59, 10.335, 19.681], [3.606, 4.163, 17.637], [10.441, 4.81, 19.488], [0.048, 4.659, 21.735], [0.045, 7.383, 21.929], [0.056, 9.91, 21.73], [7.557, 3.476, 17.92], [1.803, 9.866, 23.686], [5.23, 7.92, 18.13], [3.548, 4.66, 21.736], [10.22, 4.596, 16.102], [0.049, 2.134, 21.928], [7.121, 4.641, 19.547], [1.847, 8.795, 20.125], [3.549, 7.38, 21.932], [8.797, 4.619, 23.69], [3.499, 9.088, 18.098], [7.053, 7.379, 21.923], [3.458, 4.756, 19.481], [8.988, 7.534, 18.354], [10.361, 6.332, 14.959], [1.803, 1.807, 23.738], [3.552, 0.661, 23.313], [4.561, 0.876, 16.735], [8.795, 7.063, 23.749], [3.887, 6.636, 18.896], [5.715, 9.55, 16.789], [8.825, 3.419, 20.046], [3.555, 9.905, 21.731], [7.049, 5.913, 23.319], [8.797, 3.249, 22.217], [5.278, 3.905, 20.041], [3.147, 1.311, 18.13], [5.748, 2.381, 16.288], [0.007, 3.474, 17.926], [7.048, 0.663, 23.317], [8.798, 8.499, 22.214], [7.128, 8.331, 18.56], [1.796, 4.615, 23.69], [8.803, 9.872, 23.682], [2.1, 7.304, 16.517], [8.948, 1.973, 18.326], [1.798, 8.496, 22.214], [0.169, 8.622, 18.208], [1.711, 4.739, 15.548], [8.076, 4.991, 15.632], [5.297, 1.812, 23.745], [5.298, 3.251, 22.217], [5.302, 8.497, 22.215], [1.793, 7.058, 23.744], [7.049, 9.909, 21.734], [0.044, 5.911, 23.32], [7.093, 10.102, 19.594], [1.791, 3.427, 19.908], [1.8, 3.249, 22.215], [3.546, 5.911, 23.322], [8.667, 5.996, 19.71], [8.797, 1.812, 23.744], [7.05, 4.657, 21.735], [0.131, 10.064, 19.691], [3.152, 2.342, 15.583], [7.746, 10.07, 14.69], [2.704, 1.081, 14.148], [1.6, 5.933, 19.543], [6.273, 5.774, 17.915], [0.25, 1.028, 18.221], [3.794, 10.376, 15.174], [7.957, 0.311, 17.606], [5.235, 8.776, 20.055], [8.504, 6.847, 12.922], [1.724, 6.495, 15.06], [1.8, 0.779, 20.158], [3.385, 1.634, 12.388], [0.787, 1.101, 13.875], [7.426, 9.675, 16.328], [8.768, 0.798, 19.934], [3.238, 6.661, 14.146], [6.324, 4.274, 16.459], [5.424, 6.354, 10.506], [1.659, 1.969, 18.83], [3.268, 4.021, 15.939], [10.122, 5.942, 17.704], [8.166, 6.829, 14.824]]}, "structure_after_r2SCAN": {"cell_angstrom": [10.5, 10.5, 29.0], "elements": "Si O O O O Si Si O O O Si O Si O O Si Si O Si Si O O O O O O O Si O O Si O O O O O O O Si O Si Si O O Si O Si O O O O Si O O O O Si O O O Si O O Si O O Si O O Si Si Si O Hf Hf O O O O O O O O Hf O Hf O O O O O Hf O Hf O Hf O O O O O Hf Hf O O Hf Hf O O O O O Hf Hf O O O O Hf Hf O O O O Hf Hf O O O O Hf Hf O O Hf Hf O Hf Hf O O O Hf O O Sn O O O O O O O Al O O O Al O O Sn Sn Al Al O Sn", "tags": "0000010110110111001010101011001011000011011001010110110111100001101001002212221211111122212121211221211122121112221111221221121112222221122122111111111111111111111111", "positions_angstrom": [[2.89, 8.423, 5.826], [7.888, 6.806, 6.174], [8.286, 2.009, 7.152], [9.665, 8.575, 5.678], [4.387, 8.602, 5.25], [0.339, 3.803, 11.39], [6.776, 9.222, 8.707], [4.171, 3.338, 9.894], [1.827, 4.342, 10.938], [8.072, 8.752, 7.844], [8.105, 0.086, 13.055], [9.72, 4.768, 10.744], [1.938, 3.24, 6.893], [7.14, 10.408, 9.713], [9.798, 2.781, 15.353], [8.713, 5.79, 9.954], [1.843, 8.073, 8.367], [3.144, 2.26, 6.413], [9.311, 7.977, 11.824], [1.388, 6.0, 6.368], [6.269, 2.134, 10.539], [4.971, 0.527, 5.661], [8.876, 1.52, 13.106], [1.742, 9.541, 5.469], [7.184, 5.442, 10.339], [8.966, 5.626, 8.362], [9.114, 7.338, 10.343], [10.126, 2.239, 13.845], [0.643, 9.047, 7.826], [0.4, 2.81, 6.589], [0.656, 1.06, 9.984], [2.182, 4.626, 6.13], [6.156, 7.095, 14.617], [0.104, 3.612, 13.017], [7.006, 9.18, 5.416], [5.868, 2.868, 6.105], [1.496, 6.551, 7.899], [10.315, 5.756, 6.07], [3.248, 0.557, 11.154], [6.124, 8.034, 9.667], [8.16, 8.385, 6.249], [6.2, 0.566, 10.864], [6.658, 0.326, 12.369], [10.125, 0.452, 6.198], [8.85, 5.644, 6.739], [2.295, 0.995, 9.903], [0.329, 9.528, 6.288], [2.029, 8.196, 9.948], [4.987, 1.571, 8.164], [0.206, 2.265, 10.932], [2.506, 9.794, 11.942], [9.874, 1.693, 7.17], [0.29, 10.102, 10.57], [4.679, 0.044, 10.645], [2.157, 7.042, 5.39], [5.217, 6.107, 12.323], [4.883, 6.334, 13.9], [3.712, 5.739, 9.572], [0.444, 8.017, 12.101], [5.635, 9.435, 7.581], [4.702, 1.822, 6.572], [6.578, 3.609, 8.466], [3.113, 8.473, 7.443], [1.316, 9.0, 11.166], [8.792, 9.475, 12.096], [1.97, 3.516, 8.478], [2.877, 4.294, 9.683], [10.328, 1.296, 8.655], [8.047, 4.34, 6.275], [5.492, 2.69, 9.251], [7.188, 3.207, 6.997], [5.518, 9.542, 5.967], [3.799, 2.392, 21.64], [0.298, 0.922, 23.034], [2.257, 7.848, 18.102], [7.294, 2.392, 21.645], [5.543, 4.879, 23.41], [5.549, 7.32, 23.461], [4.884, 4.921, 14.896], [5.55, 10.129, 23.407], [5.635, 0.861, 18.863], [8.515, 8.123, 16.176], [9.144, 8.998, 19.84], [3.743, 10.609, 19.411], [3.902, 4.336, 17.373], [10.706, 4.972, 19.243], [0.295, 4.92, 21.453], [0.293, 7.643, 21.648], [0.303, 10.171, 21.449], [7.792, 3.636, 17.645], [2.051, 10.126, 23.404], [5.457, 8.164, 17.894], [3.796, 4.92, 21.455], [10.334, 4.712, 15.856], [0.296, 2.394, 21.647], [7.398, 4.836, 19.28], [2.103, 9.067, 19.834], [3.796, 7.641, 21.651], [9.044, 4.879, 23.409], [3.728, 9.346, 17.817], [7.301, 7.639, 21.642], [3.702, 4.976, 19.202], [9.17, 7.675, 18.155], [10.458, 6.393, 14.693], [2.05, 2.068, 23.457], [3.799, 0.922, 23.032], [4.73, 1.018, 16.503], [9.042, 7.324, 23.468], [4.107, 6.84, 18.542], [5.898, 9.709, 16.508], [9.094, 3.636, 19.748], [3.802, 10.166, 21.45], [7.297, 6.173, 23.037], [9.045, 3.509, 21.936], [5.53, 4.143, 19.768], [3.327, 1.557, 17.864], [5.942, 2.495, 16.022], [0.439, 3.56, 17.715], [7.295, 0.924, 23.036], [9.046, 8.759, 21.933], [7.376, 8.623, 18.242], [2.044, 4.876, 23.409], [9.05, 10.132, 23.401], [2.103, 7.519, 16.248], [9.206, 2.12, 17.921], [2.046, 8.757, 21.933], [0.352, 8.732, 18.003], [1.842, 4.873, 15.382], [8.164, 5.06, 15.326], [5.544, 2.072, 23.463], [5.545, 3.511, 21.935], [5.549, 8.757, 21.934], [2.04, 7.318, 23.463], [7.297, 10.169, 21.452], [0.292, 6.172, 23.039], [7.322, 10.36, 19.327], [2.059, 3.676, 19.668], [2.047, 3.51, 21.933], [3.793, 6.171, 23.04], [8.911, 6.217, 19.554], [9.044, 2.072, 23.462], [7.298, 4.917, 21.454], [0.335, 10.275, 19.396], [3.301, 2.492, 15.338], [7.944, 10.007, 14.511], [2.72, 1.152, 14.038], [1.808, 6.168, 19.184], [6.564, 5.966, 17.678], [0.473, 1.117, 17.848], [3.848, 10.464, 15.019], [8.162, 0.486, 17.306], [5.48, 8.985, 19.782], [8.488, 6.961, 12.749], [1.798, 6.614, 14.839], [1.952, 1.061, 19.846], [3.357, 1.711, 12.27], [0.794, 1.118, 13.891], [7.626, 9.737, 16.165], [9.007, 1.046, 19.598], [3.334, 6.781, 13.977], [6.455, 4.392, 16.264], [5.457, 6.352, 10.407], [1.789, 2.248, 18.475], [3.417, 4.164, 15.713], [10.125, 5.942, 17.442], [8.225, 6.93, 14.641]]}, "run_times": ["melt and quench of 2 cells with the learned potential PET-MAD, 64 runs (166 atoms): 2,218 to 4,771 s each on 4 vCPUs (AMD EPYC, Intel Xeon).", "r²SCAN relaxation, 128 runs (166 atoms): 93 to 1,556 s each on 16 vCPUs (AMD EPYC, Intel Xeon).", "HSE06 single point, 4 runs (166 atoms): 420 to 564 s each on 16 vCPUs (AMD EPYC)."]}